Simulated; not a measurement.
{"formula": "KBe2B3O7", "space_group": "C2/c", "property": "Seebeck coefficient against doping and temperature", "of": {"carriers": "holes"}, "method": {"name": "Boltzmann equation at a constant relaxation time, on HSE06's bands with spin–orbit coupling, as our own script fitted them to its levels and r²SCAN's", "program": "The DFT code and BoltzTraP2 26.3.1", "known_error": "In our only tests with gaps over 1 eV in r²SCAN, on three oxides and TiCoSb, whose gaps reach 2.2 eV, it fell short of all 14 measured coefficients, typically by a third."}, "notes": ["BoltzTraP2 interpolated the bands from 212 k-points that symmetry leaves distinct, and misses further points near the edges by about 2 meV.", "Each mass is that of one parabolic band with as many holes and the same conductivity or Seebeck coefficient.", "The values without an axis are for grains of all orientations side by side. In so low a symmetry the axes are the conductivity's principal ones, which are found anew at each doping and temperature.", "While one sign of carrier conducts, the coefficient depends on how the relaxation time changes with energy, and not on its length. The second set of values has scattering in proportion to the density of states, which in doped crystals missed measurements by more, nearly always falling short, and sometimes had the wrong sign.", "Doping only moves the Fermi level in the static crystal's bands, which is crude at 10²¹ per cm³. Phonon drag and polarons are left out, and whether the crystal can be so doped or so heated isn't calculated.", "The remaining notes are on the crystal's structure and ground state.", "The gap in r²SCAN is typically 20 to 30% too narrow, by our tests."], "caution": "Some of these results are doubtful; see the notes after them.", "values": {"net_doping_per_cm3": [1e+18, 1e+19, 1e+20, 1e+21], "seebeck_coefficient_microvolt_per_K": {"300 K": [715, 517, 321, 141], "600 K": [796, 597, 400, 206], "900 K": [834, 635, 437, 240]}, "seebeck_coefficient_with_scattering_by_density_of_states_microvolt_per_K": {"300 K": [651, 453, 258, 87], "600 K": [748, 550, 353, 165], "900 K": [804, 605, 408, 215]}, "seebeck_coefficient_by_axis_microvolt_per_K": {"best conducting": {"300 K": [723, 525, 329, 150], "600 K": [800, 602, 404, 209], "900 K": [834, 635, 437, 239]}, "second": {"300 K": [693, 495, 298, 118], "600 K": [776, 578, 381, 190], "900 K": [827, 629, 431, 237]}, "third": {"300 K": [713, 515, 318, 130], "600 K": [800, 602, 404, 211], "900 K": [844, 646, 448, 252]}}, "conductivity_over_relaxation_time_1e18_per_ohm_m_s": {"300 K": [0.0075, 0.075, 0.74, 6.3], "600 K": [0.0052, 0.052, 0.51, 4.7], "900 K": [0.004, 0.04, 0.4, 3.7]}, "conductivity_over_relaxation_time_by_axis_1e18_per_ohm_m_s": {"best conducting": {"300 K": [0.015, 0.15, 1.5, 13], "600 K": [0.011, 0.11, 1.1, 10], "900 K": [0.0085, 0.085, 0.85, 8.0]}, "second": {"300 K": [0.0053, 0.053, 0.52, 4.0], "600 K": [0.0031, 0.03, 0.3, 2.6], "900 K": [0.0022, 0.022, 0.22, 2.0]}, "third": {"300 K": [0.0022, 0.022, 0.22, 1.8], "600 K": [0.0015, 0.015, 0.15, 1.4], "900 K": [0.0012, 0.012, 0.12, 1.1]}}, "fermi_level_below_the_valence_band_top_eV": {"300 K": [-0.15, -0.09, -0.03, 0.04], "600 K": [-0.37, -0.25, -0.13, 0.0], "900 K": [-0.61, -0.43, -0.25, -0.06]}, "conductivity_mass_in_electron_masses": {"300 K": [3.7, 3.8, 3.8, 4.4], "600 K": [5.4, 5.4, 5.5, 6.0], "900 K": [7.1, 7.1, 7.1, 7.5]}, "seebeck_mass_in_electron_masses": {"300 K": [5.6, 5.6, 5.6, 5.6], "600 K": [5.2, 5.2, 5.2, 5.0], "900 K": [4.6, 4.6, 4.6, 4.5]}, "highest_power_factor_over_relaxation_time_1e10_W_per_m_K2_s": {"300 K": 13, "600 K": 20, "900 K": 22}, "doping_at_that_power_factor_per_cm3": {"300 K": 7e+20, "600 K": 1e+21, "900 K": 1e+21}, "seebeck_coefficient_at_that_power_factor_microvolt_per_K": {"300 K": 163, "600 K": 206, "900 K": 240}, "gap_of_these_bands_eV": 7.36}, "structure": {"cell": {"a": 10.395, "b": 8.984, "c": 6.531, "beta": 114.71}, "sites": [["K", "4e", 0, 0.1777, 0.25], ["Be", "8f", 0.1545, 0.2097, 0.843], ["B", "4e", 0, 0.5502, 0.25], ["B", "8f", 0.2485, 0.0193, 0.1836], ["O", "4e", 0, 0.7024, 0.25], ["O", "8f", 0.1142, 0.4661, 0.2643], ["O", "8f", 0.1502, 0.0705, 0.6969], ["O", "8f", 0.2211, 0.1658, 0.1174]], "relaxed_in": "r²SCAN", "starting_structure": "a measured one from the Crystallography Open Database"}, "ground_state": {"method": "r²SCAN", "program": "dft", "energy_above_hull_meV_per_atom": 8, "magnetic_order": "none"}, "notes_on_the_results": {"notes": ["The bands are r²SCAN's, corrected by a fit to HSE06's own levels at 38 k-points. Near the edges the fit misses a point that is left out of it by about 4 meV, on average.", "The bands have a gap of 7.36 eV, against a gap of 6.18 eV in r²SCAN with spin–orbit coupling.", "Within 0.3 eV of their top, the valence bands have maxima at a point near k = (0, 0.5, 0) (2 valleys) and at the zone-boundary point k = (0.5, 0.5, 0) (2 valleys, 0.10 eV lower). Here k is in the reciprocal axes of the conventional cell. Valleys with a barrier of under 15 meV between them count as one.", "The highest power factor is sought among the dopings of 10¹⁷ to 10²¹ per cm³ that give the coefficient the carriers' own sign, and leave the Fermi level within 0.5 eV of the gap. At 600 and 900 K it is still rising at one of those limits."]}, "run_times": {"this_property": ["r²SCAN+SOC single point with band energies, 6 runs (26 atoms, 36 k-points): from 17 s (bands at 8 k-points) to 68 s (bands at 82 k-points) on 16 vCPUs (Intel Xeon), summing to 3.3 min.", "Gaussian-process model of a hybrid's correction to the bands, 3 runs: 1 to 2 s each on 4 vCPUs (AMD EPYC), summing to 5 s.", "HSE06+SOC single point with band energies, 2 runs (26 atoms, 18 k-points, light settings): 2.5 min (bands at 12 k-points) and 4.0 min (bands at 18 k-points) on 16 vCPUs (Intel Xeon).", "BoltzTraP2, band interpolation and Boltzmann transport (26 atoms, 14 bands, 212 irreducible k-points): 5 s on 4 vCPUs (AMD EPYC).", "BoltzTraP2, band interpolation and search for valleys (26 atoms, 14 bands, 212 irreducible k-points): 2 s on 4 vCPUs (AMD EPYC).", "Together these used 2.7 vCPU-hours."]}}